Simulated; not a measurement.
{"formula": "C2H8Cl2N4NiS2", "space_group": "Cc", "property": "orbital make-up of the electronic states", "method": {"name": "r²SCAN+rVV10, with Löwdin's projections of the states", "program": "our DFT code", "known_error": "In our tests on 61 crystals, our DFT code and VASP agreed within 0.05 eV on a centre and 1 point on a share nine times in ten, but another choice of orbitals often changes a share by 10 to 60% of itself, and typically moves a centre by 0.1 eV, or by 0.3 for an early metal's d and 0.7 for a metal's p."}, "notes": ["Our DFT code projects the states on free atoms' orbitals, made orthogonal by Löwdin's method, and our own script averages over energy, so counts and shares are approximate.", "A shell's centre is the mean energy of the middle 80% of its filled states, over all its element's atoms, and its marks are the means around their 10% and 90% points. Its count includes its share of the bonds, so a formally empty shell has one too.", "Energies are from the valence-band top, and states are counted down to −12 eV. A shell may have gaps between its marks, so its centre is a mean and needn't be a level. Weight in a distant band can pull a mark far out, and the centre too.", "The shares of the highest filled and the lowest empty state are means over any states that are degenerate with them. Those within 0.3 eV can differ, since a flatter band nearby can outweigh that state.", "The rest of the states lies in shells that aren't named, such as most elements' outer s, or in no orbital, as between the atoms. Most metals' empty p shells aren't projected on, so their neighbours' counts and shares take in part of that weight.", "The remaining notes are on the crystal's structure and ground state.", "Without a U, the gap in r²SCAN+rVV10 of a compound with moments on an open d shell can be several times too narrow.", "r²SCAN+rVV10 can choose the wrong magnetic order, or give one to a crystal that really has none."], "caution": "Some of these results are doubtful; see the notes after them.", "structure": {"cell": {"a": 8.253, "b": 10.833, "c": 10.854, "beta": 105.17}, "sites": [["Ni", "4a", -0.0019, 0.1913, 0.0076], ["C", "4a", 0.1243, 0.2547, 0.5314], ["C", "4a", 0.343, 0.0338, 0.0861], ["N", "4a", -0.0017, 0.4926, 0.6538], ["N", "4a", 0.0219, 0.1925, 0.5838], ["N", "4a", 0.0781, 0.2805, 0.4074], ["N", "4a", 0.2961, 0.0035, 0.9636], ["H", "4a", 0.045, 0.4511, 0.7396], ["H", "4a", 0.054, 0.8275, 0.1779], ["H", "4a", 0.0815, 0.4702, 0.1102], ["H", "4a", 0.1556, 0.3306, 0.3682], ["H", "4a", 0.1748, -0.0139, 0.4128], ["H", "4a", 0.3776, 0.0389, 0.4219], ["H", "4a", 0.4049, 0.3329, 0.0323], ["H", "4a", 0.4667, 0.2485, 0.8503], ["S", "4a", 0.2065, 0.1018, 0.1613], ["S", "4a", 0.313, 0.3079, 0.6269], ["Cl", "4a", 0.129, 0.6567, 0.4266], ["Cl", "4a", 0.4022, 0.4313, 0.3377]], "relaxed_in": "r²SCAN+rVV10", "starting_structure": "a measured one from the Crystallography Open Database"}, "values": {"filled_shells": {"Ni 3d": {"electrons_per_atom": 8.4, "centre_eV": -2.31, "lower_mark_eV": -4.3, "upper_mark_eV": -0.5}, "C 2p": {"electrons_per_atom": 1.9, "centre_eV": -6.52, "lower_mark_eV": -9.8, "upper_mark_eV": -4.5}, "N 2p": {"electrons_per_atom": 4.1, "centre_eV": -6.31, "lower_mark_eV": -10.3, "upper_mark_eV": -1.7}, "H 1s": {"electrons_per_atom": 0.5, "centre_eV": -8.47, "lower_mark_eV": -11.0, "upper_mark_eV": -5.6}, "S 3p": {"electrons_per_atom": 4.4, "centre_eV": -2.32, "lower_mark_eV": -5.7, "upper_mark_eV": -0.4}, "Cl 3p": {"electrons_per_atom": 5.6, "centre_eV": -2.55, "lower_mark_eV": -4.0, "upper_mark_eV": -1.1}}, "shares_within_0.3_eV_of_the_valence_band_top_percent": {"Ni 3d": 43, "S 3p": 32, "Cl 3p": 16, "N 2p": 7, "C 2p": 1, "the rest": 2}, "shares_within_0.3_eV_of_the_conduction_band_bottom_percent": {"Ni 3d": 71, "S 3p": 12, "Cl 3p": 9, "N 2p": 1, "C 2p": 1, "H 1s": 1, "the rest": 5}, "shares_of_the_highest_filled_state_percent": {"Ni 3d": 42, "S 3p": 31, "Cl 3p": 18, "N 2p": 7, "C 2p": 1, "the rest": 1}, "shares_of_the_lowest_empty_state_percent": {"Ni 3d": 73, "S 3p": 10, "Cl 3p": 10, "N 2p": 1, "C 2p": 1, "H 1s": 1, "the rest": 4}, "other_spins_edge_below_the_valence_band_top_eV": 0.28, "other_spins_edge_above_the_conduction_band_bottom_eV": 2.22, "top_and_bottom_have_opposite_spins": false}, "ground_state": {"method": "r²SCAN+rVV10", "program": "our DFT code", "energy_above_hull_meV_per_atom": 126, "magnetic_order": "ferromagnetic", "kind_of_order_is_decided_in_this_method": false}, "notes_on_the_results": {"notes": ["What a shell has below the lowest energy that is counted, as in the 2s bands of N, O and F, is left out, so its count can be short. That limit may run through a band here, so the marks and centres of N 2p and H 1s may depend on it.", "The remaining notes are on the crystal's structure and ground state.", "Its volume ends 8% smaller and its cell's b ends 8% shorter than in the measured structure from which it began. The calculation leaves out thermal and zero-point expansion.", "The magnetic order is undecided, since the lowest states are too close to rank with confidence.", "The gap depends on the order: in r²SCAN+rVV10 and on the same k-points, another state, with opposed spins and no net moment, has a gap that is 0.07 eV wider."]}, "run_times": {"this_property": ["Our DFT code, r²SCAN+rVV10 single point with density of states (38 atoms, 48 k-points, 486-point k-mesh for the density of states, spin-polarised): 6.9 min on 16 vCPUs (Intel Xeon)."]}}